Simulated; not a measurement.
{"formula": "Li4CrPaO6", "space_group": "C2", "property": "band gap", "method": {"name": "HSE06, without phonons or spin–orbit coupling, but for the values that name the coupling", "program": "dft", "known_error": "In our tests on 44 magnetic insulators of 3d metals, HSE06 missed the measured gap, mostly an edge of absorption, by 0.7 eV on average, and was usually too wide."}, "notes": ["Whether the gap is direct is judged in the zone of the magnetic cell, which is twice as large as the crystal's primitive cell and folds its bands.", "Excitations within a partly filled d shell can absorb light far below this gap.", "That is with the moments along c, and is only an estimate, since a magnet's band edges may be other states in the two methods.", "The remaining notes are on the crystal's structure and ground state.", "Few compounds of Pa have been made, so a missing competing phase is likelier than usual.", "r²SCAN+U can choose the wrong magnetic order, or give one to a crystal that really has none."], "caution": "The crystal's structure or ground state is in some doubt; see the notes after the results.", "values": {"band_gap_eV": 4.69, "gap_type": "indirect, but nearly direct", "least_direct_gap_eV": 4.71, "band_gap_with_spin_orbit_eV": 4.6, "sizes_of_the_largest_moments_within_atomic_spheres_μB": {"Cr": 2.44}}, "structure": {"cell": {"a": 5.272, "b": 9.497, "c": 5.114, "beta": 106.07}, "sites": [["Li", "2a", 0, 0, 0], ["Li", "2a", 0, 0.2733, 0], ["Li", "2a", 0, 0.5843, 0], ["Li", "2b", 0, 0.4585, 0.5], ["Cr", "2b", 0, 0.1219, 0.5], ["Pa", "2b", 0, 0.7915, 0.5], ["O", "4c", 0.2179, 0.2748, 0.7284], ["O", "4c", 0.2194, 0.9688, 0.7324], ["O", "4c", 0.246, 0.1257, 0.2634]], "relaxed_in": "r²SCAN+U (U = 1 eV on Cr)", "starting_structure": "a calculated one from the Open Quantum Materials Database"}, "ground_state": {"method": "r²SCAN+U", "program": "dft", "energy_above_hull_meV_per_atom": 36, "band_gap_eV": 3.03, "band_gap_with_spin_orbit_eV": 2.94, "magnetic_order": "antiferromagnetic", "kind_of_order_is_decided_in_this_method": false}, "notes_on_the_results": {"notes": ["The gap with spin–orbit coupling is HSE06's, less the 0.09 eV that the coupling takes from the gap in r²SCAN+U on this structure.", "The remaining notes are on the crystal's structure and ground state.", "The magnetic order is undecided, since the lowest states are too close to rank with confidence.", "The gap depends on the order: in r²SCAN+U and on the same k-points, another state, with a net moment of 3.0 μB per formula unit, has a gap that is 0.10 eV narrower."]}, "run_times": {"this_property": ["HSE06 single point with band energies (24 atoms, 24 k-points, bands at 5 k-points, spin-polarised): 5.6 min on 16 vCPUs (AMD EPYC)."]}}